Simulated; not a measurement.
{"formula": "AgNbS3", "space_group": "P-1", "property": "one free layer's structure and bands, and the energy to peel it off the crystal", "method": {"name": "r²SCAN+rVV10, with HSE06 for the gap that is marked so", "program": "dft", "known_error": "In our tests its exfoliation energies lay within the wide scatter of measurements for three crystals and 35% under the one measurement for a fourth, the gaps of 11 monolayers were on average a fifth narrower than tunnelling spectra give on a substrate (which itself narrows them), and the ionisation energies of three dichalcogenides were within 0.15 eV of the usual values on a substrate, so that with the narrow gaps their affinities came out 0.4 to 0.6 eV too large, while wide-gap BN's ionisation energy was 1.5 eV too small. Those tests were all without HSE06."}, "notes": ["Here k is in the reciprocal vectors of the layer's cell.", "The layer's values leave out spin–orbit coupling.", "The shortest contact between the crystal's layers is S–S.", "The layer was relaxed with about 14 Å of vacuum between its images, keeping its symmetry, and wasn't tested for distortions or unstable vibrations. Its cell is converged to about 0.3% by its stress, with any steps made between relaxations in fixed cells.", "The space group and the ground state are the bulk crystal's, as are the sizes of the errors in the later notes, though their warnings about the method hold for the layer too.", "The remaining notes are on the crystal's structure and ground state.", "r²SCAN+rVV10 puts Cu's and Ag's filled d levels too high, so such a compound's gap is typically 0.6 to 1.1 eV too narrow, and can close."], "caution": "Some of these results are doubtful; see the notes after them.", "values": {"exfoliation_energy_meV_per_Å2": 25.6, "exfoliation_energy_meV_per_atom": 58, "layer_band_gap_eV": 0.23, "layer_gap_is_direct": false, "layer_least_direct_gap_eV": 0.57, "layer_valence_top_at": "k = (0, 0.5)", "layer_conduction_bottom_at": "k = (0.5, −0.5)", "layer_band_gap_hse06_eV": 0.64, "layer_ionisation_energy_eV": 5.91, "layer_electron_affinity_eV": 5.68, "layer_magnetic_order": "none", "layer_thickness_between_outermost_nuclei_Å": 5.83, "layer_strain_when_freed_percent": {"least": -2.1, "greatest": 1.1}, "layer_spacing_in_the_crystal_Å": 8.33, "shortest_contact_between_layers_Å": 3.49}, "structure": {"free_layer": {"layer_group_in_its_standard_setting": "p-1", "cell": {"a": 3.291, "b": 7.023, "gamma": 102.25}, "columns": ["element", "x", "y", "height_Å"], "atoms": [["Ag", 0.4951, 0.5416, -1.587], ["Ag", 0.5049, 0.4584, 1.587], ["Nb", 0.2941, 0.0981, -1.816], ["Nb", 0.7059, 0.9019, 1.816], ["S", 0.8904, 0.3163, -2.915], ["S", 0.6884, 0.8684, -2.745], ["S", 0.1671, 0.8152, -0.029], ["S", 0.8329, 0.1848, 0.029], ["S", 0.3116, 0.1316, 2.745], ["S", 0.1096, 0.6837, 2.915]], "relaxed_in": "r²SCAN+rVV10"}, "bulk_crystal": {"cell": {"a": 3.3, "b": 7.033, "c": 8.332, "alpha": 89, "beta": 90, "gamma": 79.52}, "sites": [["Ag", "2i", -0.0307, 0.4498, 0.1946], ["Nb", "2i", 0.208, 0.105, 0.7836], ["S", "2i", 0.1996, 0.121, 0.3276], ["S", "2i", 0.3196, 0.8167, 0.995], ["S", "2i", 0.3742, 0.6738, 0.3459]], "relaxed_in": "r²SCAN+rVV10", "starting_structure": "a calculated one from the Alexandria database"}}, "ground_state": {"method": "r²SCAN+rVV10", "program": "dft", "energy_above_hull_meV_per_atom": 63, "magnetic_order": "none"}, "notes_on_the_results": {"notes": ["Where the edges lie is less sure than the gap, since other valleys may come close.", "In HSE06, by the DFT code, at the same positions and without spin–orbit coupling, the layer's gap is 0.64 eV, indirect by 0.32 eV. The crystal's gap in HSE06 is 0.58 eV.", "The remaining notes are on the crystal's structure and ground state.", "The crystal lies 63 meV per atom above another structure of this formula, one built by analogy with a form of AgTaS₃, in space group Cmcm."]}, "run_times": {"this_property": ["r²SCAN+rVV10 single point, 10 runs (10 atoms): from 5 s (50 k-points, cell with vacuum) to 18 s (50 k-points, spin-polarised, cell with vacuum) on 16 vCPUs, summing to 1.8 min.", "r²SCAN+rVV10 relaxation in a fixed cell, 6 runs (10 atoms, 50 k-points, cell with vacuum): from 10 s (5 steps) to 22 s (6 steps) on 16 vCPUs, summing to 79 s.", "r²SCAN+rVV10 single point with band energies, 3 runs (10 atoms, 50 k-points, cell with vacuum): from 6 s (bands at 51 k-points) to 10 s (bands at 134 k-points) on 16 vCPUs (AMD EPYC), summing to 24 s.", "HSE06 single point with band energies, 4 runs (10 atoms, 32 k-points, cell with vacuum): from 16 s (bands at 5 k-points) to 19 s (bands at 15 k-points) on 32 vCPUs (AMD EPYC), summing to 70 s.", "HSE06 single point with band energies, 3 runs (10 atoms, 96 k-points): from 25 s (bands at 6 k-points) to 30 s (bands at 15 k-points) on 16 vCPUs (AMD EPYC), summing to 83 s.", "HSE06 single point (10 atoms, 32 k-points, cell with vacuum): 12 s on 32 vCPUs (AMD EPYC).", "HSE06 single point (10 atoms, 96 k-points): 25 s on 16 vCPUs (AMD EPYC).", "Together these used 2.1 vCPU-hours."]}}